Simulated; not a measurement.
{"formula": "Rb3DyTa2O8", "space_group": "P-3m1", "property": "band gap", "method": {"name": "HSE06, without phonons or spin–orbit coupling, but for the values that name the coupling", "program": "our DFT code"}, "notes": ["Real 4f levels can lie within the gap, and absorb light below it.", "The remaining notes are on the crystal's structure and ground state.", "Dy is calculated as trivalent, with its 4f electrons held in the core, so their moment and levels are left out. Its PAW file is pslibrary's, regenerated with an added f projector that was set by agreement with VASP.", "The ground state's values with spin–orbit coupling are our DFT code's without it, plus the changes that VASP finds in r²SCAN, since our DFT code can't add it with our PAW files that hold 4f electrons in the core."], "caution": "Some of these results are doubtful; see the notes after them.", "values": {"band_gap_eV": 5.88, "gap_type": "indirect", "valence_top_at": "M", "conduction_bottom_at": "Γ", "least_direct_gap_eV": 5.96, "least_direct_gap_at": "Γ", "band_gap_with_spin_orbit_eV": 5.88, "least_direct_gap_with_spin_orbit_eV": 5.92}, "structure": {"cell": {"a": 6.191, "c": 7.91}, "sites": [["Rb", "1a", 0, 0, 0], ["Rb", "2d", "1/3", "2/3", 0.3156], ["Dy", "1b", 0, 0, 0.5], ["Ta", "2d", "1/3", "2/3", 0.7543], ["O", "2d", "1/3", "2/3", 0.9817], ["O", "6i", 0.1702, 0.8298, 0.6702]], "relaxed_in": "r²SCAN", "starting_structure": "a calculated one from the Alexandria database"}, "ground_state": {"method": "r²SCAN", "program": "our DFT code", "energy_above_hull_meV_per_atom": 21, "band_gap_eV": 4.99, "band_gap_with_spin_orbit_eV": 4.98, "magnetic_order_without_4f_moments": "none"}, "notes_on_the_results": {"notes": ["Spin–orbit coupling doesn't change the gap in VASP's r²SCAN on this structure, and so is taken not to change HSE06's. That is only an estimate. The least direct gap with it is estimated in the same way. The coupling can't be added in our DFT code, since our PAW files with 4f electrons in the core are only scalar-relativistic."], "on_the_method": {"known_error": "In our tests on 35 oxides of early transition metals to which it gave over 4 eV, HSE06's gap was always wider than the measured one, mostly an edge of absorption, by 1.0 eV on average."}}, "run_times": {"this_property": ["Our DFT code, HSE06 single point with band energies (14 atoms, 18 k-points, bands at 2 k-points): 35 s on 16 vCPUs (Intel Xeon)."]}}